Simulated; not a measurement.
{"fragment": "Mo(cyclo[C(CHCH3)CHCHCHCHCH])", "formula": "MoC8H9", "covered_by": "O*, 15 in the cell, or 13.5 a nm²", "face": "Mo(321)", "about": "Part of a network of reactions for the thermal atomic layer deposition of Mo on itself. The slab was cut from the crystal at rev-vdW-DF2's lattice (a = 3.149 Å), and is 8.2 Å thick, with its lowest 45% of atoms held. It has narrow (110) terraces, between close-packed steps. In rev-vdW-DF2's tests of this slab with Cl, CO and an adatom, a finer k-mesh than the energies' moved an energy of adsorption by up to 0.02 eV (0.9%), a wider cell (where the site was the same) by 0.010 eV (0.5%), and more held layers by 0.007 eV (0.4%), where the percentages are of those energies' mean size.", "method": "Plane-wave PAW DFT in our DFT code. rev-vdW-DF2 made the structures and vibrations, from starts that learned potentials proposed, and r²SCAN+rVV10, optB88-vdW and RPBE are single points on those structures. optB88-vdW is close kin to rev-vdW-DF2, so their agreement shows little. RPBE has no dispersion, so it binds large fragments too weakly, to the slab and to each other. A star marks what is adsorbed. Energies are electronic, with no zero-point energy unless they say so. PET-MAD ran with D3 dispersion. The slab is Mo66, with its lowest 30 atoms held, in a cell of 1.11 nm² by 25 Å, with a dipole correction. Its k-mesh is 2×2 shifted for structures and 3×3 for energies, which are extrapolated from a Gaussian smearing of 0.2 eV. Each energy had a search for lower electronic states. rev-vdW-DF2's also tested for a magnet, and the other methods have spin only where it found one. In a bond or a structure the slab's atoms are marked (s) and the layer's (l), and z is from the slab's highest atom under the layer alone. Atoms count as bonded within 1.22 times the sum of their covalent radii plus 0.1 Å, and hollows of different stacking aren't told apart. Wavenumbers are with the slab held still, so by the reduced mass the stretch of a bond to one of its atoms is too low, by up to about half where that atom is much the lighter. The layer is held still too, so the stretch of a heavy atom's bond to one of its light atoms can be several times too low. The layer's copies are spectators, and whatever the equation names is added to them. Every structure has that same count, which stay whole on the slab but are arranged anew, and its energy is taken against the layer alone, as its own search arranged it, which needn't be the lowest way. What is added can squeeze the spectators into the rest of a small cell, which can cost more than on a wide face at this coverage. Only a metal atom that is added, bare or in a complex, may bond to spectators, and not if one of its ligands is their like. Any other bond to one counts as another species, and so as another step. Whether such a layer would form, or last at a process's temperature, isn't tested here.", "the_layer_alone_in_rev-vdW-DF2": {"copies_by_their_bonds": {"O to 3 Mo": 7, "O to 4 Mo": 5, "O to 2 Mo": 3}}, "known_errors": ["Against 9 binding energies of H, O and small molecules on Ru, Rh and Ir, derived from measurements, the mean absolute error was 0.33 eV (29% of the mean size) in rev-vdW-DF2, 0.49 (43%) in r²SCAN+rVV10, 0.33 (29%) in optB88-vdW and 0.29 (25%) in RPBE. In rev-vdW-DF2, all of them were too strong. RPBE's error is mostly that of NH₃ and two alkanes, which it binds too weakly or not at all. In rev-vdW-DF2, 7 differences between them of over 0.2 eV (0.61 on average) were 25% off, and 100% had the right sign. So rev-vdW-DF2 missed our pass mark (0.2 eV and 25%, with differences under 50% off and 85% right in sign). Trends between faces are barely tested. No measured case had a halogen, a precursor or a large ligand, or was on Mo or a compound.", "In all 26 whole reactions that were checked against tabulated enthalpies (of metal halides, carbonyls and RuO₄), all four methods put the way from the gaseous precursor to the film too far uphill, by a mean 1.6 to 1.9 eV a molecule (47% to 57% of the mean size). Their spread doesn't show this error, and how it's shared among the steps is unknown.", "That check is of clean faces. Among spectators only two values were checked, water's binding among O on Ru and CO's barrier to burning among O on Rh (with 0.44 of a layer, against the measured 0.5), and the mean absolute error was 0.18 eV (20% of the mean size) in rev-vdW-DF2, 0.33 (37%) in r²SCAN+rVV10, 0.18 (21%) in optB88-vdW and 0.27 (30%) in RPBE. These are too few for a pass.", "A lower arrangement may exist. A fragment that is no step's reactant has seldom had such a start.", "Of 161 random states and tops on covered faces, a search twice as long from another seed found one lower by over 0.1 eV for 29 (18%), by 1.12 eV at most, and only a higher one for 25. It found one for 1 of the 2 that had none.", "In 14 random cases with no spin in the narrower cells, VASP's r²SCAN+rVV10 gave the saddles' heights over their two ends within 0.008 eV of this program's on average (1.0% of their mean size), and 0.04 eV at worst."], "search": "The learned potential PET-MAD relaxed 68 starts, and then 32 changes to the lowest. Some were set aside, as two spectators came within bonding distance (10 starts); one of the slab's atoms left its site (2 starts). Another learned potential relaxed the lowest again. DFT relaxed 2 of the proposed structures.", "reaction": "Mo(solid) + 8 CH4(g) → Mo(cyclo[C(CHCH3)CHCHCHCHCH])* + 11.5 H2(g)", "in_rev-vdW-DF2": {"bonded": "Mo to 6 Mo; C to 2 Mo; Mo to a spectator's O", "bonded_on_the_clean_face": "Mo to 6 Mo; C to 2 Mo; C to 1 Mo", "bonds_to_the_slab_Å": {"Mo1–Mo(s)": [2.61, 2.66, 2.94, 3.04, 3.18, 3.22], "C6–Mo(s)": [2.37, 2.56]}, "own_bonds_Å": {"C2–C6": 1.52, "Mo1–C8": 2.31, "C6–C8": 1.47, "Mo1–C9": 2.35, "C8–C9": 1.43, "Mo1–C11": 2.42, "C9–C11": 1.41, "Mo1–C13": 2.4, "C11–C13": 1.41, "Mo1–C15": 2.37, "C13–C15": 1.42, "Mo1–C17": 2.36, "C8–C17": 1.44, "C15–C17": 1.41}, "bader_charge_e": 0.57, "bader_charges_e": {"Mo1": 0.77, "C2": 0.04, "C6": -0.29, "C8": -0.13, "C9": -0.12, "C11": -0.06, "C13": -0.08, "C15": -0.09, "C17": -0.12}, "work_function_eV": {"the_layer_alone": 6.05, "with_it": 4.97}, "wavenumbers_cm-1": "96 104 116 142 174 205 210 219 262 271 296 314 355 412 437 490 551 595 651 751 806 867 895 940 944 961 979 986 1003 1020 1059 1121 1145 1153 1187 1266 1302 1359 1363 1405 1424 1437 1451 1479 1504 2891 2925 3010 3051 3096 3100 3107 3115 3122", "to_the_nearest_spectators_Å": ["Mo1–O(l) 2.07", "H7–O(l) 2.03", "H3–O(l) 2.28"], "structure_Å": "Mo1 0.00 0.00 0.64; C2 -1.00 -3.84 2.81; H3 -1.03 -4.89 2.51; H4 -0.67 -3.79 3.87; H5 -2.03 -3.46 2.76; C6 -0.01 -3.06 1.95; H7 0.99 -3.52 2.09; C8 0.15 -1.63 2.27; C9 1.43 -1.01 2.20; H10 2.31 -1.60 1.94; C11 1.57 0.38 2.44; H12 2.55 0.83 2.35; C13 0.44 1.18 2.68; H14 0.55 2.27 2.75; C15 -0.84 0.58 2.78; H16 -1.73 1.19 2.92; C17 -0.98 -0.81 2.62; H18 -1.97 -1.27 2.73; Mo(s) -0.59 0.14 -1.95; Mo(s) 1.37 -1.62 -1.73; Mo(s) 2.40 0.83 -1.02; Mo(s) 0.43 2.71 -1.05; Mo(s) -2.80 -0.38 -0.19; Mo(s) -0.89 -2.33 -0.13; Mo(s) 1.12 -4.10 -0.09; O(l) -1.35 1.23 -0.34; O(l) 2.32 -4.79 1.25; O(l) -0.32 -5.43 0.41"}, "run_times": ["a search for a fragment's layers with the learned potential PET-MAD (92 atoms): 1,956 s on 16 vCPUs (AMD EPYC).", "anneals by molecular dynamics, and relaxations with a learned potential, and not DFT (81 atoms): 141 s on one shared H100.", "relaxations with a learned potential, and not DFT, 2 runs (81 to 99 atoms): 2 s each on one shared H100.", "rev-vdW-DF2 relaxation of a slab in our DFT code, 7 runs (81 to 99 atoms): 82 to 850 s each on 16 vCPUs (AMD EPYC, Intel Xeon).", "rev-vdW-DF2 single point on a slab in our DFT code, with a search for lower electronic states, 3 runs (81 to 99 atoms): 31 to 578 s each on 16 vCPUs (AMD EPYC).", "a search for a fragment's poses with the learned potential PET-MAD (84 atoms): 554 s on 16 vCPUs (AMD EPYC).", "a search for a fragment's poses among spectators with the learned potential PET-MAD (99 atoms): 823 s on 16 vCPUs (Intel Xeon).", "r²SCAN+rVV10 single point on a slab in our DFT code, with a search for lower electronic states, 2 runs (81 to 99 atoms): 199 to 304 s each on 16 vCPUs (AMD EPYC).", "optB88-vdW single point on a slab in our DFT code, with a search for lower electronic states, 2 runs (81 to 99 atoms): 76 to 102 s each on 16 vCPUs (AMD EPYC).", "RPBE single point on a slab in our DFT code, with a search for lower electronic states, 2 runs (81 to 99 atoms): 53 to 77 s each on 16 vCPUs (AMD EPYC).", "rev-vdW-DF2 force constants of an adsorbate by finite differences in our DFT code, 3 runs (99 atoms): 755 to 2,456 s each on 16 vCPUs (AMD EPYC, Intel Xeon)."]}